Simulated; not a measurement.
{"formula": "Ba2SrF6", "space_group": "Immm", "property": "Seebeck coefficient against doping and temperature", "of": {"carriers": "holes"}, "method": {"name": "Boltzmann equation at a constant relaxation time, on r²SCAN's bands with spin–orbit coupling", "program": "The DFT code and BoltzTraP2 26.3.1", "known_error": "In our only tests with gaps over 1 eV in r²SCAN, on three oxides and TiCoSb, whose gaps reach 2.2 eV, it fell short of all 14 measured coefficients, typically by a third."}, "notes": ["BoltzTraP2 interpolated the bands from 102 k-points that symmetry leaves distinct, and misses further points near the edges by about 3 meV.", "Each mass is that of one parabolic band with as many holes and the same conductivity or Seebeck coefficient.", "The values without an axis are for grains of all orientations side by side.", "While one sign of carrier conducts, the coefficient depends on how the relaxation time changes with energy, and not on its length. The second set of values has scattering in proportion to the density of states, which in doped crystals missed measurements by more, nearly always falling short, and sometimes had the wrong sign.", "Doping only moves the Fermi level in the static crystal's bands, which is crude at 10²¹ per cm³. Phonon drag and polarons are left out, and whether the crystal can be so doped or so heated isn't calculated.", "The remaining notes are on the crystal's structure and ground state.", "The gap of a halide in r²SCAN is typically 25 to 35% too narrow, by our tests."], "caution": "Some of these results are doubtful; see the notes after them.", "structure": {"cell": {"a": 4.285, "b": 6.078, "c": 12.823}, "sites": [["Ba", "4i", 0, 0, 0.3352], ["Sr", "2a", 0, 0, 0], ["F", "4h", 0, 0.2662, 0.5], ["F", "8l", 0, 0.2416, 0.1601]], "relaxed_in": "r²SCAN", "starting_structure": "a calculated one from the Alexandria database"}, "values": {"net_doping_per_cm3": [1e+18, 1e+19, 1e+20, 1e+21], "seebeck_coefficient_microvolt_per_K": {"300 K": [815, 616, 418, 220], "600 K": [875, 677, 479, 281], "900 K": [919, 721, 523, 325]}, "seebeck_coefficient_with_scattering_by_density_of_states_microvolt_per_K": {"300 K": [773, 575, 377, 182], "600 K": [852, 654, 456, 259], "900 K": [905, 708, 509, 312]}, "seebeck_coefficient_by_axis_microvolt_per_K": {"a": {"300 K": [814, 616, 418, 219], "600 K": [871, 672, 474, 276], "900 K": [913, 715, 516, 318]}, "b": {"300 K": [812, 614, 416, 218], "600 K": [868, 670, 472, 273], "900 K": [909, 711, 513, 315]}, "c": {"300 K": [834, 636, 438, 249], "600 K": [929, 731, 533, 336], "900 K": [972, 775, 577, 379]}}, "conductivity_over_relaxation_time_1e18_per_ohm_m_s": {"300 K": [0.0026, 0.026, 0.25, 2.3], "600 K": [0.0013, 0.013, 0.13, 1.3], "900 K": [0.00092, 0.0092, 0.092, 0.89]}, "conductivity_over_relaxation_time_by_axis_1e18_per_ohm_m_s": {"a": {"300 K": [0.0034, 0.034, 0.34, 3.2], "600 K": [0.0018, 0.018, 0.17, 1.7], "900 K": [0.0012, 0.012, 0.12, 1.1]}, "b": {"300 K": [0.0037, 0.037, 0.36, 3.4], "600 K": [0.0019, 0.019, 0.18, 1.8], "900 K": [0.0012, 0.012, 0.12, 1.2]}, "c": {"300 K": [0.00056, 0.0056, 0.055, 0.51], "600 K": [0.0004, 0.004, 0.04, 0.39], "900 K": [0.00036, 0.0036, 0.036, 0.36]}}, "fermi_level_below_the_valence_band_top_eV": {"300 K": [-0.2, -0.14, -0.08, -0.02], "600 K": [-0.45, -0.33, -0.21, -0.09], "900 K": [-0.72, -0.54, -0.36, -0.18]}, "conductivity_mass_in_electron_masses": {"300 K": [11, 11, 11, 12], "600 K": [21, 21, 21, 22], "900 K": [31, 31, 31, 32]}, "seebeck_mass_in_electron_masses": {"300 K": [12, 12, 12, 11], "600 K": [9.6, 9.6, 9.6, 9.4], "900 K": [9.0, 9.0, 9.0, 8.9]}, "highest_power_factor_over_relaxation_time_1e10_W_per_m_K2_s": {"300 K": 11, "600 K": 10, "900 K": 9.4}, "doping_at_that_power_factor_per_cm3": {"300 K": 1e+21, "600 K": 1e+21, "900 K": 1e+21}, "seebeck_coefficient_at_that_power_factor_microvolt_per_K": {"300 K": 220, "600 K": 281, "900 K": 325}, "gap_of_these_bands_eV": 7.36}, "ground_state": {"method": "r²SCAN", "program": "dft", "energy_above_hull_meV_per_atom": 12, "magnetic_order": "none"}, "notes_on_the_results": {"notes": ["The holes are so heavy that they may hop rather than move in bands, which the calculation assumes.", "The bands have a gap of 7.36 eV, against a gap of 7.37 eV without spin–orbit coupling.", "Within 0.3 eV of their top, the valence bands have maxima at a point near k = (0.55, 0, 0.01) (2 valleys), at a point near k = (0.26, 0.5, 0.49) (2 valleys, 0.01 eV lower), at Γ (one valley, 0.03 eV lower), at a point near k = (0.3, 0.53, 0) (2 valleys, 0.07 eV lower) and further off at other points. Here k is in the reciprocal axes of the conventional cell. Valleys with a barrier of under 15 meV between them count as one.", "The highest power factor is sought among the dopings of 10¹⁷ to 10²¹ per cm³ that give the coefficient the carriers' own sign, and leave the Fermi level within 0.5 eV of the gap. At 300, 600 and 900 K it is still rising at one of those limits."]}, "run_times": {"this_property": ["r²SCAN+SOC single point with band energies, 3 runs (9 atoms, 72 k-points): from 8 s (bands at 25 k-points) to 13 s (bands at 69 k-points) on 16 vCPUs (AMD EPYC), summing to 32 s.", "BoltzTraP2, band interpolation and Boltzmann transport (9 atoms, 19 bands, 102 irreducible k-points): 8 s on 4 vCPUs (Intel Xeon).", "BoltzTraP2, band interpolation and search for valleys (9 atoms, 19 bands, 102 irreducible k-points): 3 s on 4 vCPUs (Intel Xeon).", "Together these used 9.3 vCPU-minutes."]}}